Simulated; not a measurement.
{"formula": "AlZrBr7", "space_group": "Pc", "property": "refractive index and optical absorption", "method": {"name": "r²SCAN+rVV10 by independent particles, moved to HSE06's gap, without excitons, local fields, phonons or spin–orbit coupling", "program": "dft", "known_error": "In our tests on 54 crystals with direct gaps over 1.2 eV, it missed the refractive index measured below the gap by 3% on average, while Abbe numbers were about a quarter too high, and absorption near the edge was often only half the measured."}, "notes": ["Local fields would lower the index and the absorption most for light polarised perpendicular to its chains.", "The onsets rest on HSE06's gap, which is too narrow in such halides, and leave out excitons, which lower a real edge and so take back part of that error. In our tests on five, that gap lay from 1.5 eV under the measured edge of absorption to 0.3 above it.", "Coordinates of k are in the reciprocal axes of the conventional cell.", "The remaining notes are on the crystal's structure and ground state.", "The gap of a halide in r²SCAN+rVV10 is typically 25 to 35% too narrow, by our tests."], "caution": "Some of these results are doubtful; see the notes after them.", "structure": {"cell": {"a": 6.738, "b": 6.23, "c": 15.301, "beta": 89.45}, "sites": [["Al", "2a", 0, -0.1019, 0], ["Zr", "2a", 0.2096, 0.3102, 0.1502], ["Br", "2a", 0.0161, 0.4753, 0.503], ["Br", "2a", 0.0093, 0.4662, 0.7515], ["Br", "2a", 0.3191, 0.0494, 1.0041], ["Br", "2a", 0.3538, 0.0487, 0.2539], ["Br", "2a", 0.5053, 0.4613, 0.6204], ["Br", "2a", 0.8219, -0.0059, 0.8832], ["Br", "2a", 0.868, 0.0443, 0.1292]], "relaxed_in": "r²SCAN+rVV10", "starting_structure": "a calculated one from the Open Quantum Materials Database"}, "values": {"refractive_index_at_long_wavelengths": 1.86, "electronic_permittivity": 3.45, "refractive_index_at_589_nm": 1.92, "refractive_index_at_589_nm_by_polarisation": {"at 29° from c": 1.88, "at 29° from a": 1.93, "along b": 1.94}, "birefringence_at_long_wavelengths": 0.053, "birefringence_at_589_nm": 0.069, "abbe_number": 19, "onset_of_direct_absorption_at_1_per_μm_eV": 4.25, "onset_above_band_gap_eV": 0.02, "onset_of_direct_absorption_at_10_per_μm_eV": 4.32, "direct_absorption_at_589_nm_per_μm": 0, "efficiency_of_an_ideal_solar_cell_0.5_μm_thick_by_direct_absorption_percent": 0.0}, "ground_state": {"method": "r²SCAN+rVV10", "program": "dft", "energy_above_hull_meV_per_atom": 34, "magnetic_order": "none"}, "notes_on_the_results": {"notes": ["Every transition is moved up by 0.74 eV, which makes the least direct gap 4.22 eV, as in HSE06. That is also its band gap.", "The transition across r²SCAN+rVV10's least direct gap, at the zone-boundary point k = (0.5, 0, 0), is forbidden or nearly so: its Kane energy 2|p|²/m is under 0.01 eV. The first transition at that point whose mean Kane energy is 1 eV or more lies 0.97 eV higher. But absorption is strong just above that gap, so the transition across the least direct gap doesn't describe the edge.", "The polarisations' onsets lie close together: their spread, from where one reaches 1 per μm to where all do, is 0.03 eV.", "Up to 11 eV, the mean ε₂, smoothed by 0.1 eV, has peaks of 4.9 at 4.6 eV, 2.3 at 5.3 eV, 3.7 at 7.6 eV and 3.9 at 9.9 eV.", "Spin–orbit coupling, which is left out, narrows the band gap by 0.09 eV, and may move the onsets by as much.", "The remaining notes are on the crystal's structure and ground state.", "The crystal's relaxation moved far from the starting structure."]}, "run_times": {"this_property": ["HSE06 single point with band energies (18 atoms, 8 k-points, bands at 6 k-points): 35 s on 16 vCPUs (Intel Xeon).", "r²SCAN+rVV10 single point with independent-particle optics (18 atoms, 32 k-points, 16-point k-mesh for the optics, 183 bands, k·p interpolation between the k-points): 18 s on 16 vCPUs (AMD EPYC).", "r²SCAN+rVV10 single point with independent-particle optics (18 atoms, 32 k-points, 1 k-point for the optics, 54 empty bands): 29 s on 16 vCPUs (AMD EPYC).", "Together these used 22 vCPU-minutes."]}}